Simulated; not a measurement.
{"formula": "ZnV2O6", "space_group": "Pbcn", "property": "dielectric response", "method": {"name": "r²SCAN perturbation theory, at 0 K", "program": "dft", "known_error": "In our tests against measurements, in r²SCAN, electronic permittivities over 5, in transition metals' compounds, were typically 16% too high (12 crystals), and static ones from 20 to 40 were 16% off (20, mostly measured at room temperature)."}, "notes": ["The indices and the reflectance, at normal incidence, hold well below the gap and above the vibrations, and the polarisability is by Clausius and Mossotti's relation. A single permittivity is a mean over directions, and the single index and the reflectance follow from the mean electronic permittivity. The principal indices are listed lowest first, and the birefringence is their spread.", "Tensors have x along a and y in the plane of a and b, and a Born tensor is that of the atom at its site's listed position, with a row for each direction of the field. An element's sites are numbered in the structure's order.", "The listed frequencies are harmonic, at Γ and transverse, with each degenerate set given once. Stability away from Γ wasn't calculated.", "The remaining notes are on the crystal's structure and ground state.", "In our tests on thirteen oxides of pentavalent V, the gap in r²SCAN was from 13% narrower than the measured one to 30% wider, and more often wider."], "caution": "Some of these results are doubtful; see the notes after them.", "structure": {"cell": {"a": 13.515, "b": 5.589, "c": 4.778}, "sites": [["Zn", "4c", 0, 0.188, 0.25], ["V", "8d", 0.1627, 0.3158, 0.7464], ["O", "8d", 0.0837, 0.1247, 0.5988], ["O", "8d", 0.0984, 0.3997, 0.0516], ["O", "8d", 0.2467, 0.3644, 0.4046]], "relaxed_in": "r²SCAN", "starting_structure": "a calculated one from the Materials Cloud three-dimensional crystals database, as copied in the data set Massive Atomic Diversity"}, "values": {"static_permittivity": 26.6, "electronic_permittivity": 6.56, "ionic_permittivity": 20.0, "refractive_index": 2.56, "principal_refractive_indices": [2.445, 2.555, 2.675], "birefringence": 0.23, "reflectance_below_the_gap": 0.192, "electronic_polarisability_Å3_per_formula_unit": 14.0, "static_permittivity_tensor": [[24.1, 0, 0], [0, 22.0, 0], [0, 0, 33.6]], "electronic_permittivity_tensor": [[6.53, 0, 0], [0, 5.98, 0], [0, 0, 7.16]], "born_charges_e": [{"site": "Zn", "mean": 3.02, "tensor": [[3.93, 0, 0.1], [0, 2.46, 0], [-0.11, 0, 2.68]]}, {"site": "V", "mean": 5.6, "tensor": [[4.94, -0.1, 0.33], [-1.38, 5.16, 0.98], [0.22, -0.35, 6.69]]}, {"site": "O1", "mean": -2.14, "tensor": [[-2.54, -1.38, -1.0], [-1.16, -2.04, -0.77], [-1.0, -0.59, -1.84]]}, {"site": "O2", "mean": -2.49, "tensor": [[-1.84, -0.16, 0.73], [0.09, -2.2, -1.12], [1.01, -1.1, -3.44]]}, {"site": "O3", "mean": -2.48, "tensor": [[-2.53, 1.32, 1.29], [1.59, -2.15, -0.63], [1.45, -0.41, -2.76]]}], "infrared_active_frequencies_cm-1": [113, 115, 159, 169, 178, 188, 198, 211, 221, 231, 239, 275, 283, 297, 298, 309, 327, 331, 343, 355, 404, 418, 422, 422, 466, 467, 493, 497, 498, 589, 645, 650, 691, 745, 767, 830, 868, 903], "permittivity_that_each_adds": [0.39, 0.18, 3.55, 0.08, 0.72, 0.19, 2.46, 0.01, 0.29, 2.17, 1.57, 1.38, 1.83, 0.01, 0.0, 0.08, 0.03, 0.45, 0.17, 0.15, 0.25, 0.01, 0.07, 0.01, 0.04, 0.12, 0.06, 0.1, 0.72, 1.23, 0.37, 0.22, 0.16, 0.7, 0.06, 0.13, 0.01, 0.04], "other_optical_frequencies_cm-1": [68, 68, 88, 116, 119, 119, 140, 151, 160, 163, 164, 166, 198, 213, 221, 226, 240, 240, 247, 254, 274, 279, 286, 293, 298, 308, 309, 322, 325, 327, 335, 338, 344, 348, 360, 375, 380, 393, 396, 397, 403, 418, 428, 454, 456, 462, 474, 478, 490, 492, 503, 537, 595, 605, 606, 635, 704, 720, 727, 742, 777, 832, 847, 851, 868, 927, 930], "highest_polar_longitudinal_frequency_cm-1": 928}, "measured": ["Measured on V2ZnO6 (C2/m): highest zone-centre phonon 914 cm⁻¹ (powder, Raman).", "Measured on ZnV2O6 (C2/m): static permittivity 14.6 (polycrystal, microwave dielectric measurement)."], "ground_state": {"method": "r²SCAN", "program": "dft", "energy_above_hull_meV_per_atom": 10, "magnetic_order": "none"}, "notes_on_the_results": {"notes": ["The k-mesh may be coarse for the vibrations. It wasn't refined further, since a small error in their forces would change the static permittivity by under 4%.", "Of the 20.0 that the ions add to the mean permittivity, 3.55 comes from the vibration at 159 cm⁻¹ (kinetic energy 57% Zn and 37% O), 2.46 from that at 198 cm⁻¹ (69% O and 21% V) and 2.17 from that at 231 cm⁻¹ (80% O and 12% Zn). The lowest vibration that adds 0.1 or more is at 113 cm⁻¹ (61% Zn, 22% V and 18% O), and adds 0.39. The polar vibrations' mean frequency, weighted by what each adds and taken over inverse squares, is 219 cm⁻¹.", "The lowest optical vibration's kinetic energy is 46% Zn, 27% O and 26% V, and the highest one's 75% O and 25% V.", "The structure's symmetry forbids piezoelectricity.", "The remaining notes are on the crystal's structure and ground state.", "Another structure of this formula, one from the Materials Project in space group C2/m, lies 6 meV per atom below the crystal."]}, "run_times": {"this_property": ["r²SCAN DFPT Γ-point phonons, permittivity and Born charges with their ground state (36 atoms, 40 k-points, further k-points of its own for the field's response): 1.8 min on 16 vCPUs (AMD EPYC)."]}}